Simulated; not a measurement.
{"material": "amorphous Al₇₈Ta₁₄Zr₈ oxide", "nominal_atomic_percent": {"Al": 29.1, "O": 62.69, "Ta": 5.22, "Zr": 2.99}, "how_its_cells_were_made": "The learned potential PET-MAD-S 1.6 cooled 6 melts of about 99 atoms (starting temperature 3000 to 3500 K) at 65 to 78 K/ps, with its pressure corrected to DFT's, to 45% of their starting temperature, and then to 300 K in a few ps. VASP, in r²SCAN+rVV10 without spin, then relaxed each glass's atoms and volume at 0 K. Springs kept the hot anions from pairing. So fast a quench leaves more disorder than a real glass has, and the composition may really crystallise or unmix.", "cell": "Number 5 of 6. One cell's values scatter about the glass's.", "atoms_in_the_cell": {"Al": 28, "O": 63, "Ta": 6, "Zr": 3}, "structure": {"method": "A learned potential's quench, last relaxed in r²SCAN+rVV10 by our DFT code.", "cubic_cell_side_angstrom": 10.343, "positions_angstrom": {"Al": [[8.95, 3.87, 9.03], [5.84, 3.47, 7.65], [1.38, 0.4, 3.7], [2.72, 7.85, 7.39], [6.91, 5.48, 9.78], [3.71, 1.61, 4.92], [0.47, 0.19, 0.29], [3.52, 8.66, 4.64], [5.59, 5.75, 3.48], [4.29, 0.64, 7.96], [0.36, 8.39, 2.56], [1.91, 3.68, 3.37], [10.03, 2.66, 4.98], [1.63, 10.12, 8.25], [4.32, 6.24, 0.59], [10.33, 5.81, 4.18], [6.82, 2.73, 4.33], [8.87, 7.77, 9.86], [9.36, 1.16, 7.7], [8.03, 4.37, 6.34], [0.05, 8.51, 5.77], [2.65, 6.27, 2.53], [3.04, 2.92, 7.78], [0.33, 5.93, 7.53], [1.54, 7.72, 10.09], [5.74, 6.41, 6.81], [8.02, 7.46, 7.11], [8.05, 7.09, 2.25]], "O": [[0.87, 10.05, 2.04], [3.44, 7.98, 3.01], [5.02, 0.66, 6.25], [7.64, 2.19, 2.68], [2.89, 10.32, 4.73], [6.31, 8.34, 6.77], [5.28, 9.15, 4.35], [8.93, 8.51, 2.74], [3.54, 2.75, 1.19], [0.99, 6.79, 3.07], [2.63, 6.76, 0.71], [10.13, 1.3, 3.85], [0.57, 4.13, 4.42], [10.32, 7.92, 0.59], [6.19, 1.85, 0.48], [5.05, 6.18, 5.1], [1.81, 9.46, 9.92], [8.7, 2.15, 9.01], [8.67, 8.82, 6.1], [7.25, 4.26, 8.37], [2.93, 4.98, 4.07], [5.27, 5.18, 10.06], [0.62, 9.13, 4.25], [6.55, 4.31, 3.31], [10.26, 1.87, 6.47], [8.52, 3.53, 4.75], [4.19, 0.08, 1.85], [6.75, 6.76, 8.45], [1.28, 9.01, 6.93], [4.85, 4.8, 7.11], [5.11, 2.08, 3.82], [6.65, 3.14, 6.12], [5.04, 7.93, 0.56], [2.55, 1.23, 7.86], [6.77, 9.9, 2.05], [8.9, 5.71, 3.04], [10.06, 3.32, 1.95], [9.51, 4.5, 7.36], [10.3, 6.69, 5.75], [3.32, 3.08, 5.98], [1.84, 5.13, 6.86], [6.43, 7.2, 2.86], [5.58, 0.03, 9.02], [7.86, 6.71, 0.53], [4.7, 2.37, 8.27], [4.36, 5.71, 2.24], [2.9, 7.35, 5.68], [1.57, 6.99, 8.49], [7.46, 0.67, 4.59], [4.29, 7.04, 7.81], [7.97, 4.23, 0.39], [9.33, 7.07, 8.28], [7.64, 8.99, 9.49], [2.33, 2.03, 3.68], [9.03, 0.44, 0.81], [7.65, 0.57, 7.43], [0.08, 4.52, 9.77], [1.12, 1.82, 0.19], [10.27, 0.12, 8.76], [7.45, 6.03, 6.16], [2.58, 3.87, 9.14], [1.9, 4.61, 1.88], [3.58, 9.31, 8.03]], "Ta": [[8.4, 3.91, 2.19], [3.38, 5.24, 5.87], [4.89, 1.81, 1.83], [6.71, 10.09, 5.99], [5.27, 8.86, 2.4], [1.5, 3.59, 0.27]], "Zr": [[7.44, 0.68, 9.78], [5.45, 8.38, 8.93], [8.67, 0.3, 2.78]]}}, "density": {"method": "The volume that VASP's r²SCAN+rVV10 gave after the learned potential's quench.", "known_error": "It was 4% from the measured density (root mean square) in 45 oxide glasses and dense films.", "g_per_cm3": 4.69}, "thermal_conductivity": {"method": "Calculated by the harmonic theory of Allen and Feldman, in r²SCAN+rVV10 without spin, by our plane-wave PAW DFT code. That relaxed the cell's atoms again at its volume, to 0.003 eV/Å, and found its force constants by perturbation theory, at 500 eV and Γ. They were interpolated to 4×4×4 wavevectors, with the long-ranged forces of the Born charges. A mode's diffusivity sums its couplings to the others by the heat flux, and we gave that sum's delta function a Gaussian's standard deviation of 1.4 meV, which is four spacings of the lower half of the modes. The modes have Bose–Einstein statistics, and the structure is frozen at every temperature. Anharmonicity, the long free paths of sound waves, any electrons' heat and a film's interfaces are left out.", "known_error": "It usually reads low, and it failed its check on films. For about 55 bulk oxide glasses at room temperature, it gave a median 0.8 of the measured value, and 0.65 to 1.1 for eight in ten. About a quarter of those were measured as diffusivities, which we multiplied by our own heat capacities. For 19 oxide and nitride films the median was 0.8 too, but that range was 0.5 to 1.6, and it predicted the changes between one laboratory's films no better than assuming none. In–Zn and In–Ga–Zn oxides read 0.45 to 0.75, and no oxide of Hf or Zr could be checked. Other temperatures are nearly unchecked, and the cold values can be much lower still, as Si₃N₄'s was at 100 K.", "at_300_k_w_per_m_k": 1.13, "along_x_y_and_z_at_300_k_w_per_m_k": [1.17, 1.16, 1.07], "by_temperature_w_per_m_k": {"100 K": 0.438, "150 K": 0.687, "200 K": 0.881, "250 K": 1.03, "300 K": 1.13, "400 K": 1.27, "500 K": 1.35, "600 K": 1.4}}, "dielectric_response": {"method": "Perturbation theory in r²SCAN+rVV10 by our DFT code, on a shifted 2×2×2 mesh, with the ions' part from the harmonic modes at Γ. One soft mode can dominate that part in a cell.", "known_error": "These weren't themselves checked against measurements. In 356 oxide cells both constants were a median 2% above those of a method in VASP, whose static constant erred by about 25% against measured oxides. That one was 1.6 to 1.8 times too high for five of nine films with much La or Zr, and only 0.4 to 0.6 of the four highest measured constants, those of Nb₂O₅, SrTa₂O₆, LaLuO₃ and a bismuth borate.", "electronic_dielectric_constant": 3.39, "static_dielectric_constant": 12.9, "mean_born_charges_e": {"Al": 2.93, "O": -2.04, "Ta": 5.27, "Zr": 4.89}}, "run_times": ["r²SCAN+rVV10 relaxation, perturbation theory with a field and Allen–Feldman sums in our DFT code (100 atoms): 363 s on 16 vCPUs (AMD EPYC)."]}